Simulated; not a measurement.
{"formula": "Nb8Ir", "space_group": "I4/mmm", "property": "relaxed structure and formation energy", "method": {"name": "r²SCAN", "program": "dft", "known_error": "On alloys and other crystals with few anions or none in our tests, it missed measured formation enthalpies by 0.05 eV per atom and volumes by 1.5% on average. Its competing phases and elements may have used any of our builds. Put on one zero, their energies agreed within 0.13 meV per atom in nine of ten, but about one magnetic run in fifty ended in another state."}, "notes": ["A learned potential took the relaxation's first steps, and DFT finished it. No distortion of lower symmetry was looked for, except any that an order of spins or orbitals brings, so the crystal may be unstable against one.", "The values with spin–orbit coupling rest on a further run, with no atom moved. All the others leave it out.", "The hull is built from a list of measured and predicted phases of these elements, in the same method. Most of those were relaxed by a learned potential and then loosely by DFT, which in a few left the potential's cell as it was.", "In our tests the cohesive energies of 22 transition metals missed by 0.4 eV per atom on average, and a compound carries its elements' errors in proportion.", "The states at the Fermi level are averaged over about 0.1 eV.", "A label such as Nb1 counts that element's sites, in the structure's order.", "The formation energy is relative to bcc Nb and fcc Ir."], "structure": {"cell": {"a": 9.764, "c": 3.299}, "sites": [["Nb", "8h", 0.3361, 0.3361, 0], ["Nb", "8i", 0.3302, 0, 0], ["Ir", "2a", 0, 0, 0]], "relaxed_in": "r²SCAN", "before_relaxation": {"source": "a guess, made by putting other elements into a known structure and scaling its cell", "space_group": "I4/mmm", "cell": {"a": 9.781, "c": 3.339}, "sites": [["Nb", "8h", 0.3354, 0.3354, 0], ["Nb", "8i", 0.3321, 0, 0], ["Ir", "2a", 0, 0, 0]]}}, "values": {"formation_energy_eV_per_atom": -0.205, "energy_above_hull_meV_per_atom": 15, "cohesive_energy_eV_per_atom": 6.71, "band_gap_eV": 0.0, "states_at_fermi_level_per_eV_per_atom": 0.78, "unenhanced_sommerfeld_coefficient_mJ_per_K2_per_mol_of_atoms": 1.85, "density_g_per_cm3": 9.88, "volume_Å3_per_atom": 17.47, "magnetic_order": "none", "formation_energy_with_spin_orbit_eV_per_atom": -0.207, "band_gap_with_spin_orbit_eV": 0.0, "states_at_fermi_level_with_spin_orbit_per_eV_per_atom": 0.79, "dimensions_of_bonding": 3, "is_polar": false, "nearest_neighbours_Å": {"Nb–Ir": 2.8, "Nb–Nb": 2.81}, "neighbours": {"Nb1": "2 Ir at 2.80 Å and 12 Nb at 2.81 to 3.30 Å", "Nb2": "13 Nb (8 at 2.81 to 2.87 and 5 at 3.28 to 3.32 Å) and 1 Ir at 3.22 Å", "Ir": "12 Nb (8 at 2.80 and 4 at 3.22 Å) and 2 Ir at 3.30 Å"}, "lowest_mixture_of_other_formulas": [{"formula": "Nb15Ir", "space_group": "Pm-3m", "share_of_atoms": 0.741, "formation_energy_eV_per_atom": -0.126, "structure_is_from": "our own calculations"}, {"formula": "Nb3Ir", "space_group": "Pm-3n", "share_of_atoms": 0.259, "formation_energy_eV_per_atom": -0.487, "structure_is_from": "the Materials Project"}], "energy_above_that_mixture_meV_per_atom": 15}, "notes_on_the_results": {"notes": ["Another structure of this formula, one from Alexandria in space group Fmmm, is level with the crystal, and has nearly the same volume.", "No lower state came from starting with parallel spins."]}, "run_times": {"relaxation_and_ground_state": ["The learned potential PET-MAD, first guess at the structure, which DFT may not use (9 atoms): 11 s on 4 vCPUs (AMD EPYC).", "r²SCAN single point, 5 runs (9 atoms): from 10 s (81 k-points, spin-polarised) to 21 s (375 k-points, spin-polarised, light settings) on 4 vCPUs, summing to 75 s.", "r²SCAN relaxation, 2 runs (9 atoms): 10 s (375 k-points, 5 steps) and 13 s (648 k-points, 4 steps) on 16 vCPUs.", "r²SCAN single point with band energies (9 atoms, 375 k-points, bands at 134 k-points): 7 s on 16 vCPUs (AMD EPYC).", "r²SCAN single point with density of states (9 atoms, 135 k-points, 1,080-point k-mesh for the density of states): 14 s on 4 vCPUs (AMD EPYC).", "r²SCAN+SOC single point with density of states (9 atoms, 135 k-points, 1,080-point k-mesh for the density of states): 15 s on 16 vCPUs (AMD EPYC).", "Together these used 19 vCPU-minutes."]}}